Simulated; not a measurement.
{"reaction": "Rh(thd)(cod) + H2 → RhH(cod) + Hthd", "what": "Exchange of thd in (1,5-cyclooctadiene)(2,2,6,6-tetramethyl-3,5-heptanedionato)rhodium with H2, in the gas", "ligands": {"thd": "2,2,6,6-tetramethyl-3,5-heptanedionato", "cod": "1,5-cyclooctadiene"}, "about": "Each species is calculated as one uncharged molecule in vacuum, in its lowest form found, whatever its form in a real solid, liquid or vapour. Molecules are chosen to fill series, and some have never been made.", "series": ["Exchange of X in Rh(cod)X with H2, in the gas"], "method": {"program": "The DFT code, in Gaussian basis sets, with all electrons and scalar relativity (X2C).", "structures": "Shapes, conformers and spins were searched with the learned potential OrbMol-v2. The lowest few of each spin were then relaxed in PBE0-D3(BJ), which also gave the harmonic vibrations. That used x2c-TZVPPall on C and H, and the energies' basis on other atoms.", "energies": "Single points on those structures, each with a search for lower electronic states, in x2c-TZVPPall (quadruple zeta from K on) with added diffuse functions, and with no counterpoise correction. Open shells are unrestricted, and so is a singlet where that lowers it. Each species has the spin that is lowest in ωB97M-V, which is the main method. ωB97M(2) is a double hybrid. Its second-order term can fail badly for a partly filled d shell, above all in the first row.", "thermal_terms": "An ideal gas at 1 bar, of rigid rotors with PBE0-D3(BJ)'s unscaled harmonic vibrations. The entropy of modes under about 100 cm⁻¹ is damped by Grimme's formula. Only one conformer counts, so entropies and free energies of floppy molecules are rough. All the methods share these terms, and the spin–orbit shift.", "charges_and_bond_orders": "Intrinsic charges and spin populations come from the DFT code's own form of intrinsic atomic orbitals, and bond orders are Wiberg–Mayer indices in similar orbitals.", "spin_orbit_coupling": "Its shift is that of self-consistent two-component PBE0, in a triple-zeta basis with spin–orbit core potentials on heavy atoms. A light degenerate radical has its first-order lowering instead, and a free F, Cl or Br atom has its hydride's shift plus that lowering (an atom's from the DFT code's built-in PBE atom)."}, "check_against_measurements": "This reaction counts as unchecked, as the check had too few cases like it. On 30 measured exchange enthalpies (nearly all the mean, per ligand, of replacing all of a centre's halides, methyls or hydrides with HF or water), ωB97M-V is off by a mean of 5 kJ/mol (11%), and passes the marks that were set beforehand.", "check_of_the_search": "Of 139 random reactions that were searched again, with 2.5 times the effort and other random starts, 0 of 263 species and 2 of 32 saddles came out over 4 kJ/mol lower. The largest fall in a barrier was 41 kJ/mol (13%). The reaction enthalpies moved by a mean of 0.1 kJ/mol (0.04%). That leaves out 1 whose repeat hadn't ended.", "products_less_reactants": {"enthalpy_at_298_K_kJ_per_mol": {"ωB97M-V": 175.1, "PBE0-D3(BJ)": 164.7, "r²SCAN-D4": 183.1, "ωB97M(2)": 193.7}, "agreement": "The 4 values agree on its sign. They span 29 kJ/mol, or 17% of ωB97M-V's.", "its_parts_kJ_per_mol": {"ωB97M-V electronic energy": 166.3, "spin–orbit shift": -0.1, "PBE0-D3(BJ) zero-point energy": 16.1, "heating to 298 K": -7.3}, "PBE0-D3(BJ)_entropy_at_298_K_J_per_mol_K": 90, "ωB97M-V_Gibbs_energy_at_1_bar_kJ_per_mol": {"298 K": 148, "500 K": 128, "700 K": 110}, "D3(BJ)_dispersion's_part_of_PBE0's_value_kJ_per_mol": 20.0}, "barrier": {"path": "One step, in the reactant's spin, in which one molecule of the co-reactant binds to the centre, and passes a hydrogen to the leaving ligand's donor atom. No other mechanism was searched, and one may be faster. Oxidative addition followed by reductive elimination, a common path on a centre with d electrons to spare, wasn't searched.", "search": "It's the lowest found in 40 tries with the learned potential OrbMol-v2, refined in PBE0-D3(BJ). Only the potential's own saddle, which lies close by, was followed downhill to both sides.", "check_against_measurements": "This kind of step is unchecked, as the check had no such case. A check on 9 measured activation energies (of β-hydride elimination from alkyls of B, Al and Ga, and of the decay of SiH4, Si2H6 and GeH4) missed its marks, as only 5 gave a saddle in PBE0. With ωB97M-V added for such saddles, 9 of the same cases give one, and ωB97M-V is off by a mean of 10 kJ/mol (6.3%), and most on Si2H6, whose saddle lies under its products. Its changes between like molecules are 83% off, and too few are clear for a verdict.", "notes": ["In enthalpy the saddle lies below the separate products, so parting those takes more than this barrier."], "from_the_separate_reactants_to_the_saddle_without_tunnelling": {"enthalpy_at_298_K_kJ_per_mol": {"ωB97M-V": 113.6, "PBE0-D3(BJ)": 99.0, "r²SCAN-D4": 105.1, "ωB97M(2)": 120.0}, "agreement": "The 4 values agree on its sign. They span 21 kJ/mol, or 18% of ωB97M-V's.", "its_parts_kJ_per_mol": {"ωB97M-V electronic energy": 110.7, "spin–orbit shift": 0.0, "PBE0-D3(BJ) zero-point energy": 9.3, "heating to 298 K": -6.4}, "PBE0-D3(BJ)_entropy_at_298_K_J_per_mol_K": -108, "ωB97M-V_Gibbs_energy_at_1_bar_kJ_per_mol": {"298 K": 146, "500 K": 170, "700 K": 195}, "D3(BJ)_dispersion's_part_of_PBE0's_value_kJ_per_mol": -10.6}, "saddle_in_PBE0-D3(BJ)": {"imaginary_wavenumber_cm⁻¹": 508, "breaking": [{"bond": "H–H", "length_Å": 0.929, "order": 0.51}, {"bond": "Rh–O", "length_Å": 2.976, "order": 0.04}], "forming": [{"bond": "O–H", "length_Å": 1.398, "order": 0.25}, {"bond": "Rh–H", "length_Å": 1.708, "order": 0.3}], "moving_hydrogen's_intrinsic_charge_e": 0.18, "centre's_intrinsic_charge_e": 0.57, "atoms_Å": "Rh 0.000 0.000 0.000; C 2.953 -4.527 2.165; C 2.370 -3.212 2.664; C 0.931 -3.452 3.132; C 3.209 -2.701 3.836; C 2.289 -2.106 1.601; O 1.915 -0.990 2.051; C 2.643 -2.396 0.274; C 2.452 -1.623 -0.874; C 3.182 -1.991 -2.173; C 3.939 -0.744 -2.637; C 2.129 -2.366 -3.217; C 4.170 -3.141 -2.026; O 1.685 -0.624 -0.994; H 2.959 -5.252 2.982; H 2.363 -4.951 1.350; H 3.984 -4.411 1.822; H 0.494 -2.529 3.513; H 0.916 -4.201 3.927; H 0.309 -3.817 2.310; H 3.207 -3.436 4.645; H 2.810 -1.761 4.214; H 4.244 -2.535 3.531; H 3.160 -3.327 0.125; H 4.428 -0.942 -3.594; H 3.259 0.098 -2.757; H 4.708 -0.463 -1.914; H 1.565 -3.249 -2.907; H 2.611 -2.592 -4.171; H 1.429 -1.546 -3.372; H 4.689 -3.292 -2.975; H 3.673 -4.080 -1.773; H 4.922 -2.932 -1.263; C -2.717 1.238 -0.558; C -2.129 0.834 -1.913; C -1.108 -0.264 -1.803; C -1.240 -1.416 -1.042; C -2.468 -1.775 -0.243; C -2.347 -1.318 1.214; C -1.571 -0.038 1.365; C -1.706 1.103 0.562; H -3.058 2.273 -0.610; H -3.603 0.644 -0.327; H -1.631 1.699 -2.357; H -2.926 0.549 -2.612; H -0.338 -0.263 -2.569; H -0.551 -2.229 -1.254; H -3.352 -1.343 -0.713; H -2.609 -2.857 -0.271; H -1.818 -2.086 1.783; H -3.339 -1.226 1.674; H -1.141 0.101 2.353; H -1.360 2.041 0.986; H 0.898 0.874 1.160; H 1.295 0.059 1.365"}}, "rates": {"method": "Transition-state theory for this one path, with no tunnelling or recrossing, for a free precursor molecule in 100 Pa of the co-reactant. It's capped where the step or its reverse would outrun the collisions of hard spheres 5 Å across. Oxidative addition followed by reductive elimination, a common path on a centre with d electrons to spare, wasn't searched. It's the forward rate alone, in the high-pressure limit, so a small molecule at a reactor's pressure can be far slower, and a surface far faster. The rates aren't checked against measurements, and an error of 10 kJ/mol changes one 8-fold at 300 °C. The methods share their entropies, whose error can be tenfold too, and isn't in the spread.", "200 °C": {"log10_of_the_rate_per_s": {"ωB97M-V": -8.4, "PBE0-D3(BJ)": -6.8, "r²SCAN-D4": -8.8, "ωB97M(2)": -9.9}, "spread_across_methods_in_powers_of_ten": 3.2, "in_ωB97M-V": {"set_by": "the saddle", "ΔH_kJ_per_mol": 111, "log10_of_the_prefactor_of_exp(−ΔH/RT)_per_s": 3.9}}, "300 °C": {"log10_of_the_rate_per_s": {"ωB97M-V": -6.2, "PBE0-D3(BJ)": -4.9, "r²SCAN-D4": -5.4, "ωB97M(2)": -6.8}, "spread_across_methods_in_powers_of_ten": 1.9, "in_ωB97M-V": {"set_by": "the saddle", "ΔH_kJ_per_mol": 110, "log10_of_the_prefactor_of_exp(−ΔH/RT)_per_s": 3.8}}, "400 °C": {"log10_of_the_rate_per_s": {"ωB97M-V": -4.7, "PBE0-D3(BJ)": -3.5, "r²SCAN-D4": -4.0, "ωB97M(2)": -5.2}, "spread_across_methods_in_powers_of_ten": 1.6, "in_ωB97M-V": {"set_by": "the saddle", "ΔH_kJ_per_mol": 110, "log10_of_the_prefactor_of_exp(−ΔH/RT)_per_s": 3.8}}}, "species": [{"species": "Rh(thd)(cod)", "name": "(1,5-cyclooctadiene)(2,2,6,6-tetramethyl-3,5-heptanedionato)rhodium", "formula": "C19H31O2Rh", "spin": "singlet", "spins_tried": ["singlet", "triplet"], "starts_relaxed": {"by the learned potential": 58, "by DFT, until clearly higher": 4}, "in_PBE0-D3(BJ)": {"bonds_to_the_centre": [{"ligand": "thd", "count": 1, "binds": "by 2 of its 2 possible donor atoms", "distances_Å": {"Rh–O": [2.032, 2.032]}, "sum_of_those_bonds'_orders": 0.69, "ligand's_intrinsic_charge_e": -0.52}, {"ligand": "cod", "count": 1, "binds": "by 4 of its 4 possible donor atoms", "distances_Å": {"Rh–C": [2.087, 2.088, 2.102, 2.103]}, "sum_of_those_bonds'_orders": 2.06, "ligand's_intrinsic_charge_e": -0.15}], "angles_degrees": {"O–Rh–O": [90], "O–Rh–cod": [135]}, "centre's_charge_e": {"intrinsic": 0.67, "Bader": 0.7}, "dipole_moment_D": 0.44, "highest_filled_level_eV": -5.79, "orbital_gap_eV": 4.8, "zero_point_energy_kJ_per_mol": 1225.0, "entropy_at_298_K_J_per_mol_K": 659, "strongest_harmonic_infrared_bands_[cm⁻¹,km/mol]": [[1468, 149], [1568, 452], [1629, 560], [3047, 160], [3122, 197]], "atoms_Å": "Rh 0.000 0.000 0.000; C 4.074 -2.594 2.670; C 2.736 -1.876 2.778; C 1.700 -2.831 3.379; C 2.892 -0.655 3.688; C 2.181 -1.388 1.438; O 1.080 -0.771 1.539; C 2.871 -1.636 0.248; C 2.466 -1.263 -1.037; C 3.330 -1.594 -2.255; C 3.692 -0.269 -2.933; C 2.482 -2.439 -3.209; C 4.609 -2.349 -1.920; O 1.399 -0.646 -1.325; H 4.397 -2.903 3.666; H 4.006 -3.492 2.052; H 4.850 -1.947 2.257; H 0.735 -2.336 3.483; H 2.031 -3.165 4.365; H 1.569 -3.713 2.748; H 3.231 -0.971 4.678; H 1.944 -0.130 3.795; H 3.629 0.043 3.284; H 3.803 -2.166 0.328; H 4.266 -0.462 -3.842; H 2.793 0.286 -3.199; H 4.300 0.355 -2.274; H 2.212 -3.393 -2.750; H 3.047 -2.649 -4.120; H 1.566 -1.915 -3.477; H 5.163 -2.544 -2.841; H 4.402 -3.312 -1.450; H 5.261 -1.773 -1.259; C -1.687 2.441 0.618; C -1.046 2.672 -0.754; C -0.640 1.386 -1.424; C -1.431 0.236 -1.521; C -2.853 0.146 -1.009; C -2.907 -0.419 0.413; C -1.690 -0.057 1.223; C -1.117 1.216 1.302; H -1.522 3.316 1.248; H -2.770 2.338 0.526; H -0.143 3.273 -0.628; H -1.713 3.254 -1.402; H 0.178 1.478 -2.134; H -1.159 -0.480 -2.292; H -3.321 1.131 -1.051; H -3.437 -0.491 -1.676; H -2.952 -1.510 0.362; H -3.824 -0.100 0.925; H -1.450 -0.752 2.024; H -0.469 1.408 2.152"}}, {"species": "H2", "name": "hydrogen", "formula": "H2", "smiles": "[H][H]", "spin": "singlet"}, {"species": "RhH(cod)", "name": "(1,5-cyclooctadiene)hydridorhodium", "formula": "C8H13Rh", "spin": "singlet", "spins_tried": ["singlet", "triplet"], "starts_relaxed": {"by the learned potential": 46, "by DFT, until clearly higher": 3}, "in_PBE0-D3(BJ)": {"bonds_to_the_centre": [{"ligand": "H", "count": 1, "distances_Å": {"Rh–H": 1.595}, "bond_order": 0.71, "relaxed_force_constant_N_per_m": 213, "ligand's_intrinsic_charge_e": -0.27}, {"ligand": "cod", "count": 1, "binds": "by 4 of its 4 possible donor atoms", "distances_Å": {"Rh–C": [2.041, 2.046, 2.176, 2.211]}, "sum_of_those_bonds'_orders": 2.0, "ligand's_intrinsic_charge_e": -0.14}], "angles_degrees": {"H–Rh–cod": [134]}, "centre's_charge_e": {"intrinsic": 0.41, "Bader": 0.33}, "dipole_moment_D": 2.06, "highest_filled_level_eV": -5.74, "orbital_gap_eV": 4.31, "zero_point_energy_kJ_per_mol": 498.9, "entropy_at_298_K_J_per_mol_K": 381, "strongest_harmonic_infrared_bands_[cm⁻¹,km/mol]": [[1959, 346], [3011, 42], [3020, 39], [3070, 53], [3101, 34]], "atoms_Å": "Rh 0.000 0.000 0.000; H -0.154 -1.515 -0.474; C 1.824 0.113 2.304; C 1.391 1.584 2.217; C 0.240 1.797 1.267; C 0.396 2.139 -0.062; C 1.714 2.304 -0.773; C 2.707 1.165 -0.500; C 2.021 -0.168 -0.271; C 1.648 -0.645 1.017; H 2.864 0.045 2.652; H 1.221 -0.392 3.063; H 2.232 2.210 1.912; H 1.106 1.931 3.213; H -0.737 1.959 1.717; H -0.465 2.572 -0.571; H 1.506 2.340 -1.844; H 2.171 3.269 -0.520; H 3.337 1.403 0.361; H 3.385 1.079 -1.351; H 2.224 -0.923 -1.024; H 1.611 -1.724 1.145"}}, {"species": "Hthd", "name": "2,2,6,6-tetramethyl-3,5-heptanedione (enol)", "formula": "C11H20O2", "smiles": "CC(C)(C)C(=O)/C=C(\\O)C(C)(C)C", "spin": "singlet"}], "run_times": ["search over shapes, conformers and spins, with the learned potential OrbMol-v2, 4 runs (2 to 53 atoms): 10 to 1,037 s each on 4 vCPUs (AMD EPYC).", "PBE0-D3(BJ) relaxations and vibrations, in the DFT code (53 atoms): 1,177 s on 32 vCPUs (AMD EPYC).", "single points in four functionals, with PBE0's charges and bond orders, in the DFT code, 2 runs (53 to 55 atoms): 732 to 1,262 s each on 32 vCPUs (AMD EPYC, Intel Xeon).", "PBE0-D3(BJ) relaxations and vibrations, in the DFT code (2 atoms): 3 s on 4 vCPUs (AMD EPYC).", "single points in four functionals, with PBE0's charges and bond orders, in the DFT code (2 atoms): 10 s on 4 vCPUs (AMD EPYC).", "PBE0-D3(BJ) relaxations and vibrations, in the DFT code (22 atoms): 546 s on 8 vCPUs (AMD EPYC).", "single points in four functionals, with PBE0's charges and bond orders, in the DFT code (22 atoms): 552 s on 8 vCPUs (AMD EPYC).", "PBE0-D3(BJ) relaxations and vibrations, in the DFT code (33 atoms): 122 s on 16 vCPUs (AMD EPYC).", "single points in four functionals, with PBE0's charges and bond orders, in the DFT code (33 atoms): 116 s on 16 vCPUs (AMD EPYC).", "PBE0 single points without and with spin–orbit coupling, in the DFT code, 2 runs (53 to 55 atoms): 83 to 100 s each on 16 vCPUs (AMD EPYC).", "PBE0 single points without and with spin–orbit coupling, in the DFT code (2 atoms): 3 s on 4 vCPUs (AMD EPYC).", "PBE0 single points without and with spin–orbit coupling, in the DFT code, 2 runs (22 to 33 atoms): 22 to 37 s each on 8 vCPUs (AMD EPYC).", "search for the saddle point, with the learned potential OrbMol-v2 (55 atoms): 2,816 s on 4 vCPUs (AMD EPYC).", "PBE0-D3(BJ) saddle search and vibrations, in the DFT code (55 atoms): 825 s on 32 vCPUs (AMD EPYC)."]}